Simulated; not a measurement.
{"formula": "RbZn2(SeO3)2(OH)", "space_group": "P-1", "property": "effective masses", "method": {"name": "r²SCAN without spin–orbit coupling or phonons, as the bare bands' conductivity masses, averaged over each edge's carriers at 300 K", "program": "The DFT code and BoltzTraP2 26.3.1", "known_error": "We have no test on bands as narrow as its holes', whose masses depend strongly on the functional, and whose real carriers often hop as small polarons, while in our tests the electrons' masses of 12 semiconductors were 8% off HSE06's."}, "notes": ["A carrier's mass is the harmonic mean over directions.", "The distance to the next band is the least at one k-point, among the states within 0.1 eV of the edge.", "Coordinates of k are in the reciprocal axes of the conventional cell.", "The remaining notes are on the crystal's structure and ground state.", "The gap in r²SCAN is typically 20 to 30% too narrow, by our tests."], "values": {"electron_mass_mₑ": 2.6, "electron_masses_by_direction_mₑ": {"at 17° from [111]": 1.8, "at 15° from [11−1]": 2.5, "at 13° from [1−10]": 5.9}, "electron_density_of_states_mass_mₑ": 4.7, "effective_density_of_conduction_states_at_300_K_per_cm3": 2.5e+20, "conduction_bottom_at": "near k = (0.39, 0.2, −0.14)", "distance_to_the_next_conduction_band_eV": 0.03, "hole_mass_mₑ": 6.7, "hole_masses_by_direction_mₑ": {"at 14° from [1−10]": 3.6, "at 27° from [110]": 9.0, "at 14° from the normal to the ab plane": 17}, "hole_density_of_states_mass_mₑ": 7.0, "effective_density_of_valence_states_at_300_K_per_cm3": 4.7e+20, "valence_top_at": "zone-boundary point k = (0, 0.5, −0.5)", "distance_to_the_next_valence_band_eV": 0.01}, "structure": {"cell": {"a": 4.903, "b": 7.371, "c": 11.818, "alpha": 89.73, "beta": 102.07, "gamma": 108.9}, "sites": [["Rb", "2i", 0.0352, 0.3731, 0.2098], ["Zn", "2i", 0.3007, 0.0069, 0.1434], ["Zn", "2i", 0.4203, 0.7043, 0.5753], ["H", "2i", 0.4074, 0.9714, 0.3478], ["Se", "2i", 0.1429, 0.2557, 0.5966], ["Se", "2i", 0.3701, 0.262, 0.9257], ["O", "2i", 0.1338, 0.0387, 0.8774], ["O", "2i", 0.1974, 0.2956, 0.4604], ["O", "2i", 0.2221, 0.7624, 0.4257], ["O", "2i", 0.3147, 0.4793, 0.6655], ["O", "2i", 0.3097, 0.7533, 0.1022], ["O", "2i", 0.4261, 0.251, 0.0727], ["O", "2i", 0.4703, 0.0871, 0.3065]], "relaxed_in": "r²SCAN", "starting_structure": "a calculated one from the Materials Project"}, "ground_state": {"method": "r²SCAN", "program": "dft", "energy_above_hull_meV_per_atom": 0, "magnetic_order": "none"}, "run_times": {"this_property": ["r²SCAN single point with band energies, 5 runs (26 atoms, 24 k-points): from 19 s (bands at 82 k-points) to 38 s (bands at 320 k-points) on 16 vCPUs (AMD EPYC), summing to 2.5 min.", "r²SCAN single point with band energies (26 atoms, 24 k-points, bands at 1 k-point): 13 s on 4 vCPUs (AMD EPYC).", "BoltzTraP2, band interpolation and Boltzmann transport (26 atoms, 9 bands, 550 irreducible k-points): 8 s on 4 vCPUs (Intel Xeon).", "Together these used 42 vCPU-minutes."]}}